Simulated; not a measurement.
{"formula": "Ba4HfTi3O12", "space_group": "I4mm", "property": "infrared spectrum", "method": {"name": "r²SCAN, from the harmonic vibrations at Γ and the Born charges", "program": "dft", "known_error": "In our tests of r²SCAN on 200 measured infrared and Raman lines of 41 crystals, half of the frequencies were within 1.6% and nine in ten within 7%, soft ones worst, but no intensity was compared with a measurement."}, "notes": ["By symmetry, the optical modes are 7B1 + 4B2, seen in Raman spectra alone; 11A1 + 16E, seen in both Raman and infrared spectra; and 3A2, seen in neither.", "Only a few kinds of bond are examined in naming a mode's motion, so it may also stretch others.", "The lines are at their harmonic, transverse frequencies, and a negative one is imaginary. Stability away from Γ wasn't calculated. Intensities are areas, averaged over directions and for a mole of the formula as it's written. A relative one has the largest as 100, and is null where symmetry forbids the line. Brackets give the direction of the field that is absorbed. Only the main shares of the kinetic energy are given.", "The values leave out spin–orbit coupling.", "The remaining notes are on the crystal's structure and ground state.", "The gap in r²SCAN is typically 20 to 30% too narrow, by our tests."], "caution": "Some of these results are doubtful; see the notes after them.", "structure": {"cell": {"a": 8.061, "c": 8.185}, "sites": [["Ba", "8c", 0.2493, 0.2493, 0], ["Hf", "2a", 0, 0, 0.2527], ["Ti", "2a", 0, 0, 0.7507], ["Ti", "4b", 0, 0.5, 0.2377], ["O", "2a", 0, 0, 0.0001], ["O", "2a", 0, 0, 0.5129], ["O", "4b", 0, 0.5, 0.0154], ["O", "8d", 0.2496, 0, 0.7557], ["O", "8d", 0.2574, 0, 0.2584]], "relaxed_in": "r²SCAN", "starting_structure": "an ordered model of a disordered alloy, made by putting other elements into a structure from the Materials Project or the Crystallography Open Database and relaxing it with the learned potential PET-OMat"}, "values": {"infrared_active_lines": 27, "strongest_line_cm-1": null, "as_calculated_for_the_unstable_structure": {"strongest_line_cm-1": null, "its_intensity_km_per_mol": null, "total_intensity_km_per_mol": 33488, "highest_polar_longitudinal_frequency_cm-1": 773, "lines": [{"frequency_cm-1": -229, "symmetry": "E (⊥ c)", "relative_intensity": 100, "raman_active": true, "kinetic_energy": "Ti 58%, O 42%", "motion": "stretches Ti–O"}, {"frequency_cm-1": 95, "symmetry": "E (⊥ c)", "relative_intensity": 0, "raman_active": true, "kinetic_energy": "Ba 92%"}, {"frequency_cm-1": 95, "symmetry": "B2", "relative_intensity": null, "raman_active": true, "kinetic_energy": "Ba 100%"}, {"frequency_cm-1": 97, "symmetry": "B1", "relative_intensity": null, "raman_active": true, "kinetic_energy": "Ba 86%"}, {"frequency_cm-1": 100, "symmetry": "A2", "relative_intensity": null, "raman_active": false, "kinetic_energy": "Ba 100%"}, {"frequency_cm-1": 102, "symmetry": "A1 (∥ c)", "relative_intensity": 0, "raman_active": true, "kinetic_energy": "Ba 79%, Hf 19%"}, {"frequency_cm-1": 106, "symmetry": "E (⊥ c)", "relative_intensity": 0, "raman_active": true, "kinetic_energy": "Ba 81%, Hf 17%"}, {"frequency_cm-1": 112, "symmetry": "B2", "relative_intensity": null, "raman_active": true, "kinetic_energy": "Ba 100%"}, {"frequency_cm-1": 137, "symmetry": "A1 (∥ c)", "relative_intensity": 7, "raman_active": true, "kinetic_energy": "Hf 50%, Ti 23%, Ba 20%"}, {"frequency_cm-1": 150, "symmetry": "E (⊥ c)", "relative_intensity": 1, "raman_active": true, "kinetic_energy": "Ba 45%, Hf 41%"}, {"frequency_cm-1": 158, "symmetry": "A1 (∥ c)", "relative_intensity": 13, "raman_active": true, "kinetic_energy": "O 44%, Ba 39%, Ti 17%"}, {"frequency_cm-1": 172, "symmetry": "E (⊥ c)", "relative_intensity": 33, "raman_active": true, "kinetic_energy": "O 49%, Ti 25%, Ba 15%"}, {"frequency_cm-1": 182, "symmetry": "A2", "relative_intensity": null, "raman_active": false, "kinetic_energy": "O 100%"}, {"frequency_cm-1": 186, "symmetry": "E (⊥ c)", "relative_intensity": 0, "raman_active": true, "kinetic_energy": "O 98%"}, {"frequency_cm-1": 226, "symmetry": "B1", "relative_intensity": null, "raman_active": true, "kinetic_energy": "O 51%, Ti 37%"}, {"frequency_cm-1": 252, "symmetry": "A1 (∥ c)", "relative_intensity": 2, "raman_active": true, "kinetic_energy": "O 57%, Ti 30%"}, {"frequency_cm-1": 262, "symmetry": "E (⊥ c)", "relative_intensity": 0, "raman_active": true, "kinetic_energy": "O 69%, Ti 26%"}, {"frequency_cm-1": 266, "symmetry": "E (⊥ c)", "relative_intensity": 0, "raman_active": true, "kinetic_energy": "O 69%, Ti 23%"}, {"frequency_cm-1": 276, "symmetry": "B1", "relative_intensity": null, "raman_active": true, "kinetic_energy": "O 99%"}, {"frequency_cm-1": 282, "symmetry": "E (⊥ c)", "relative_intensity": 0, "raman_active": true, "kinetic_energy": "O 96%"}, {"frequency_cm-1": 301, "symmetry": "A1 (∥ c)", "relative_intensity": 27, "raman_active": true, "kinetic_energy": "Ti 60%, O 40%"}, {"frequency_cm-1": 328, "symmetry": "E (⊥ c)", "relative_intensity": 0, "raman_active": true, "kinetic_energy": "O 98%"}, {"frequency_cm-1": 331, "symmetry": "B2", "relative_intensity": null, "raman_active": true, "kinetic_energy": "O 100%"}, {"frequency_cm-1": 338, "symmetry": "B1", "relative_intensity": null, "raman_active": true, "kinetic_energy": "O 91%"}, {"frequency_cm-1": 344, "symmetry": "E (⊥ c)", "relative_intensity": 0, "raman_active": true, "kinetic_energy": "O 98%"}, {"frequency_cm-1": 350, "symmetry": "A2", "relative_intensity": null, "raman_active": false, "kinetic_energy": "O 100%"}, {"frequency_cm-1": 383, "symmetry": "A1 (∥ c)", "relative_intensity": 2, "raman_active": true, "kinetic_energy": "O 52%, Ti 38%"}, {"frequency_cm-1": 393, "symmetry": "E (⊥ c)", "relative_intensity": 4, "raman_active": true, "kinetic_energy": "O 91%", "motion": "stretches Ti–O"}, {"frequency_cm-1": 408, "symmetry": "E (⊥ c)", "relative_intensity": 9, "raman_active": true, "kinetic_energy": "Ti 54%, O 36%"}, {"frequency_cm-1": 426, "symmetry": "B1", "relative_intensity": null, "raman_active": true, "kinetic_energy": "O 89%", "motion": "stretches Ti–O"}, {"frequency_cm-1": 433, "symmetry": "E (⊥ c)", "relative_intensity": 0, "raman_active": true, "kinetic_energy": "Ti 62%, O 35%"}, {"frequency_cm-1": 452, "symmetry": "A1 (∥ c)", "relative_intensity": 0, "raman_active": true, "kinetic_energy": "O 93%", "motion": "stretches Ti–O"}, {"frequency_cm-1": 461, "symmetry": "E (⊥ c)", "relative_intensity": 0, "raman_active": true, "kinetic_energy": "O 98%"}, {"frequency_cm-1": 464, "symmetry": "B2", "relative_intensity": null, "raman_active": true, "kinetic_energy": "O 100%"}, {"frequency_cm-1": 471, "symmetry": "A1 (∥ c)", "relative_intensity": 0, "raman_active": true, "kinetic_energy": "O 93%", "motion": "stretches Ti–O"}, {"frequency_cm-1": 494, "symmetry": "E (⊥ c)", "relative_intensity": 15, "raman_active": true, "kinetic_energy": "O 99%", "motion": "stretches Ti–O"}, {"frequency_cm-1": 538, "symmetry": "A1 (∥ c)", "relative_intensity": 14, "raman_active": true, "kinetic_energy": "O 95%", "motion": "stretches Ti–O"}, {"frequency_cm-1": 596, "symmetry": "B1", "relative_intensity": null, "raman_active": true, "kinetic_energy": "O 76%, Ti 23%", "motion": "stretches Ti–O"}, {"frequency_cm-1": 712, "symmetry": "A1 (∥ c)", "relative_intensity": 0, "raman_active": true, "kinetic_energy": "O 100%", "motion": "stretches Ti–O"}, {"frequency_cm-1": 773, "symmetry": "A1 (∥ c)", "relative_intensity": 0, "raman_active": true, "kinetic_energy": "O 100%", "motion": "stretches Ti–O"}, {"frequency_cm-1": 775, "symmetry": "B1", "relative_intensity": null, "raman_active": true, "kinetic_energy": "O 91%", "motion": "stretches Ti–O"}]}}, "ground_state": {"method": "r²SCAN", "program": "dft", "energy_above_hull_meV_per_atom": 8, "magnetic_order": "none"}, "notes_on_the_results": {"notes": ["The mode at 229i cm⁻¹ would give the strongest line if its frequency were real. No line or strength counts as a value, since the structure is unstable.", "The Born charges, as means over directions and each element's atoms, are 2.75 for Ba, 6.41 for Hf, 6.32 for Ti and −3.03 for O. A line's dipole needn't follow from the mean Born charges, since their principal values run from −5.49 to −1.89 for O.", "An imaginary frequency means that in r²SCAN the crystal would distort along that vibration. Moving the atoms along the vibration at 229i cm⁻¹ would lower the space group to Cm, or further, depending on how its components are combined."]}, "run_times": {"this_property": ["r²SCAN DFPT Γ-point phonons, permittivity and Born charges with their ground state (20 atoms, 4×4×4 k-mesh, further k-points of its own for the field's response): 52 s on 16 vCPUs (AMD EPYC)."]}}